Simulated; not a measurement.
{"formula": "Ti3FeIr2", "space_group": "P4/mmm", "property": "relaxed structure and formation energy", "method": {"name": "r²SCAN", "program": "dft", "known_error": "On magnetic metals in our tests, it missed measured formation enthalpies by 0.08 eV per atom and volumes by 2% on average. Its competing phases and elements may have used any of our builds. Put on one zero, their energies agreed within 0.13 meV per atom in nine of ten, but about one magnetic run in fifty ended in another state."}, "notes": ["A learned potential took the relaxation's first steps, and DFT finished it. No distortion of lower symmetry was looked for, except any that an order of spins or orbitals brings, so the crystal may be unstable against one.", "The values with spin–orbit coupling rest on a further run, with no atom moved and the spins started along c. All the others leave it out.", "The hull is built from a list of measured and predicted phases of these elements, in the same method. Most of those were relaxed by a learned potential and then loosely by DFT, which in a few left the potential's cell as it was.", "In our tests the cohesive energies of 22 transition metals missed by 0.4 eV per atom on average, and a compound carries its elements' errors in proportion.", "The states at the Fermi level are averaged over about 0.1 eV.", "A label such as Ti1 counts that element's sites, in the structure's order.", "The formation energy is relative to ω-Ti (lower in r²SCAN than its usual form), ferromagnetic bcc Fe and fcc Ir.", "Our list of phases has no other structure of this formula, so none was compared.", "r²SCAN puts the magnetic metals Cr, Fe and Co too low in energy beside many of their compounds, so one that has been made can seem unstable, most of all where that element is among its competing phases. In our tests, the formation energies of CoSb, Co₂P, Zr₂Co, HfCo₂, FeGe, FeSi and Cr₃Si lay about 0.1 to 0.2 eV per atom above measured ones, but those of Pt's alloys with Cr or Fe (CrPt₃, FePt, FePt₃ and Fe₃Pt) lay about as far below.", "r²SCAN can give a metal moments that are too large, or that the real one lacks, and can choose the wrong order."], "structure": {"cell": {"a": 2.991, "c": 9.635}, "sites": [["Ti", "1a", 0, 0, 0], ["Ti", "2g", 0, 0, 0.3471], ["Fe", "1d", 0.5, 0.5, 0.5], ["Ir", "2h", 0.5, 0.5, 0.1711]], "relaxed_in": "r²SCAN", "before_relaxation": {"source": "a calculated one from the Alexandria database", "space_group": "P4/mmm", "cell": {"a": 2.964, "c": 9.82}, "sites": [["Ti", "1a", 0, 0, 0], ["Ti", "2g", 0, 0, 0.3501], ["Fe", "1d", 0.5, 0.5, 0.5], ["Ir", "2h", 0.5, 0.5, 0.1786]]}}, "values": {"formation_energy_eV_per_atom": -0.726, "energy_above_hull_meV_per_atom": 39, "cohesive_energy_eV_per_atom": 6.22, "band_gap_eV": 0.0, "states_at_fermi_level_per_eV_per_atom": 0.54, "unenhanced_sommerfeld_coefficient_mJ_per_K2_per_mol_of_atoms": 1.26, "density_g_per_cm3": 11.25, "volume_Å3_per_atom": 14.36, "magnetic_order": "antiferromagnetic", "kind_of_order_is_decided_in_this_method": true, "net_moment_μB_per_formula_unit": 0.0, "formation_energy_with_spin_orbit_eV_per_atom": -0.722, "band_gap_with_spin_orbit_eV": 0.0, "states_at_fermi_level_with_spin_orbit_per_eV_per_atom": 0.55, "dimensions_of_bonding": 3, "is_polar": false, "nearest_neighbours_Å": {"Ti–Fe": 2.58, "Ti–Ir": 2.68}, "neighbours": {"Ti1": "8 Ir at 2.68 Å and 6 Ti (4 at 2.99 and 2 at 3.34 Å)", "Ti2": "4 Fe at 2.58 Å, 4 Ir at 2.71 Å and 6 Ti (1 at 2.95, 4 at 2.99 and 1 at 3.34 Å)", "Fe": "8 Ti at 2.58 Å and 4 Fe at 2.99 Å", "Ir": "8 Ti (4 at 2.68 and 4 at 2.71 Å) and 4 Ir at 2.99 Å"}, "shortest_distances_of_other_pairs_Å": {"Fe–Ir": 3.17}, "lowest_mixture_of_other_formulas": [{"formula": "Ti2FeIr", "space_group": "Fm-3m", "share_of_atoms": 0.667, "formation_energy_eV_per_atom": -0.669, "structure_is_from": "the Materials Project"}, {"formula": "TiIr", "space_group": "Cmmm", "share_of_atoms": 0.333, "formation_energy_eV_per_atom": -0.957, "structure_is_from": "OQMD"}], "energy_above_that_mixture_meV_per_atom": 39}, "run_times": {"relaxation_and_ground_state": ["The learned potential PET-OMat, first guess at the structure, which DFT may not use (6 atoms): 7 s on 4 vCPUs (AMD EPYC).", "r²SCAN single point, 5 runs (6 atoms, spin-polarised): from 42 s (384 k-points, light settings) to 2.1 min (128 k-points) on 4 vCPUs (Intel Xeon), summing to 6.1 min.", "r²SCAN relaxation, 4 runs (spin-polarised): from 8 s (6 atoms, 486 k-points, 8 steps) to 17 s (12 atoms, 242 k-points, 6 steps) on 16 vCPUs (AMD EPYC), summing to 50 s.", "r²SCAN single point, 13 runs: from 15 s (6 atoms, 384 k-points, light settings) to 80 s (12 atoms, 200 k-points, spin-polarised, light settings) on 4 vCPUs (Intel Xeon), summing to 8.3 min.", "r²SCAN single point, 2 runs (spin-polarised): 12 s (24 atoms, 96 k-points, light settings) and 12 s (12 atoms, 576 k-points) on 16 vCPUs (AMD EPYC).", "r²SCAN single point with band energies (12 atoms, 576 k-points, bands at 155 k-points, spin-polarised): 27 s on 16 vCPUs (AMD EPYC).", "r²SCAN single point with density of states (12 atoms, 98 k-points, 784-point k-mesh for the density of states, spin-polarised): 12 s on 16 vCPUs (AMD EPYC).", "r²SCAN+SOC single point with density of states (12 atoms, 98 k-points, 784-point k-mesh for the density of states): 30 s on 16 vCPUs (AMD EPYC).", "Together these used 96 vCPU-minutes."]}}